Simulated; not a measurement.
{"material": "amorphous In₂₀Te₈₀", "nominal_atomic_percent": {"In": 20.0, "Te": 80.0}, "how_its_cells_were_made": "A learned potential (a NEP) cooled 6 melts of about 100 atoms (starting temperature 1200 K) at 0.7 K/ps, under 0.3 GPa, and another, PET-MAD, annealed them. VASP, in r²SCAN+rVV10 without spin, then relaxed each glass's atoms and volume at 0 K. The melts were cooled under a load, which was chosen to bring six trial glasses near their measured densities. So fast a quench leaves more disorder than a real glass has, and the composition may really crystallise or unmix.", "cell": "Number 3 of 6. One cell's values scatter about the glass's.", "atoms_in_the_cell": {"In": 20, "Te": 80}, "structure": {"method": "A learned potential's quench, last relaxed in r²SCAN+rVV10 by our DFT code.", "cubic_cell_side_angstrom": 15.296, "positions_angstrom": {"In": [[12.98, 13.33, 6.53], [9.33, 12.92, 13.65], [14.03, 7.34, 14.86], [13.24, 12.74, 11.45], [6.82, 3.91, 1.21], [13.04, 0.45, 13.71], [0.28, 4.47, 6.39], [13.08, 7.23, 3.47], [4.68, 3.07, 5.2], [1.33, 10.63, 14.4], [11.27, 3.97, 0.57], [11.16, 5.35, 6.8], [0.16, 3.55, 14.79], [9.58, 8.4, 8.48], [8.94, 13.59, 6.45], [6.47, 9.77, 3.6], [2.18, 15.18, 6.34], [2.98, 8.73, 2.54], [4.11, 11.64, 7.24], [0.83, 2.73, 10.73]], "Te": [[7.56, 12.57, 0.82], [12.57, 9.12, 1.31], [3.21, 8.59, 15.01], [10.77, 14.08, 11.09], [13.3, 10.65, 9.54], [2.66, 4.88, 4.59], [0.7, 5.88, 0.9], [6.1, 6.21, 9.35], [6.09, 11.03, 12.73], [13.37, 2.04, 0.82], [2.56, 1.87, 14.81], [6.08, 3.28, 12.06], [5.36, 10.6, 0.23], [7.64, 14.98, 12.64], [15.07, 0.5, 9.22], [12.65, 7.86, 6.17], [6.86, 8.86, 9.22], [7.28, 3.17, 3.96], [4.11, 4.06, 0.4], [5.31, 7.13, 3.35], [2.67, 15.17, 9.09], [10.06, 7.65, 0.41], [13.08, 11.45, 13.97], [11.67, 13.68, 15.17], [8.48, 4.55, 12.7], [1.21, 1.27, 2.83], [4.02, 13.36, 12.95], [9.0, 7.32, 5.9], [15.07, 10.69, 1.7], [3.95, 9.65, 10.91], [10.81, 11.48, 5.82], [8.89, 2.67, 14.93], [2.27, 4.11, 8.69], [3.68, 0.61, 4.02], [5.14, 13.38, 9.21], [6.72, 13.33, 4.81], [10.46, 5.69, 2.67], [6.51, 6.7, 0.87], [11.7, 3.61, 4.55], [2.26, 13.29, 15.14], [5.1, 5.91, 12.39], [11.5, 1.4, 11.62], [0.42, 7.42, 6.57], [11.68, 0.19, 7.86], [9.73, 0.68, 2.0], [4.21, 11.3, 2.87], [13.45, 4.28, 8.44], [10.7, 6.56, 10.22], [7.17, 0.48, 2.89], [5.96, 14.8, 14.8], [7.92, 13.06, 9.08], [5.46, 2.8, 7.9], [14.82, 9.01, 12.79], [3.31, 7.13, 6.45], [2.07, 11.58, 11.56], [15.15, 11.77, 7.38], [3.13, 1.75, 12.07], [9.55, 3.78, 8.67], [13.49, 6.7, 9.8], [11.1, 12.38, 3.12], [15.11, 1.41, 6.37], [14.25, 3.97, 12.34], [2.72, 9.46, 8.33], [6.62, 10.72, 6.26], [0.47, 8.88, 3.9], [12.87, 14.53, 3.88], [7.88, 8.9, 12.34], [10.56, 11.03, 8.98], [0.23, 13.94, 2.43], [11.68, 6.0, 13.92], [2.33, 5.77, 12.55], [1.71, 6.47, 9.98], [8.92, 10.2, 2.26], [6.97, 5.52, 6.64], [2.02, 12.5, 5.5], [15.23, 14.58, 12.2], [14.15, 4.56, 3.67], [8.0, 1.63, 7.88], [10.44, 0.47, 5.34], [10.28, 10.29, 12.88]]}}, "density": {"method": "The volume that VASP's r²SCAN+rVV10 gave after the learned potential's quench.", "known_error": "It was about 4% under the measured density in 32 chalcogenide glasses and films.", "g_per_cm3": 5.8}, "thermal_conductivity": {"method": "Calculated by the harmonic theory of Allen and Feldman, in r²SCAN+rVV10 without spin, by our plane-wave PAW DFT code. That relaxed the cell's atoms again at its volume, to 0.003 eV/Å, and found its force constants by perturbation theory, at 300 eV and Γ. They were interpolated to 4×4×4 wavevectors. The long-ranged forces of the Born charges are left out in this cell, where the filled and empty levels at that k-point, which may be a defect's, lie within 0.5 eV, and the levels there are smeared by 0.05 eV. A mode's diffusivity sums its couplings to the others by the heat flux, and we gave that sum's delta function a Gaussian's standard deviation of 0.27 meV, which is four spacings of the lower half of the modes. The modes have Bose–Einstein statistics, and the structure is frozen at every temperature. Anharmonicity, the long free paths of sound waves, any electrons' heat and a film's interfaces are left out.", "known_error": "It usually reads low, and it failed its check on changes. For about 35 chalcogenide glasses and films at room temperature, it gave a median of about 0.75 of the measured value, and 0.6 to 1.15 for eight in ten. Most bulk selenides read about 0.7, as did Ge₂Sb₂Te₅, the best-measured film, while one laboratory's films and two Te-rich glasses mostly read high. It followed the changes among bulk Ge–Ga–Se glasses, but among like tellurides it did worse than assuming none. Other temperatures are unchecked, and many such glasses soften or crystallise below 600 K.", "at_300_k_w_per_m_k": 0.129, "along_x_y_and_z_at_300_k_w_per_m_k": [0.151, 0.116, 0.122], "by_temperature_w_per_m_k": {"100 K": 0.122, "150 K": 0.127, "200 K": 0.128, "250 K": 0.129, "300 K": 0.129, "400 K": 0.13, "500 K": 0.13, "600 K": 0.13}}, "run_times": ["r²SCAN+rVV10 relaxation, perturbation theory and Allen–Feldman sums in our DFT code (100 atoms): 3,207 s on 16 vCPUs (AMD EPYC)."]}